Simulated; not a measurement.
{"material": "amorphous SiO₂/largely crystalline HfO₂ with an oxide layer of 50% Al and 50% Na", "family": "dipole layers between amorphous silica and largely crystalline hafnia", "design": {"dopant": "Na", "codopant": "Al", "share": 50}, "added_cations_1e14_per_cm2": {"Al": 3.63, "Na": 3.63}, "method": "Learned potentials made this structure. NEP89 quenched the two films, and PET-MAD relaxed them, and then, with every mass set to 25 u, melted the middle of the stack at 5000 K, held it at 3200 K for 4.5 ps, cooled it to 1400 K in 9 ps and then to 100 K, and relaxed it. r²SCAN at 500 eV (PAW, Γ point, dipole correction) then relaxed it for up to 12 steps, towards 0.12 eV/Å. Atoms tagged 0 stayed where the potentials put them, and those tagged 2 moved as one body. The undoped stacks' and crystalline oxides' values were calculated beforehand in the DFT code, with the same PAW files. A threshold shift is the vacuum step of a blank, which is the same stack with a layer of HfO₂, less this stack's.", "check_against_measurements": "This method missed its check: for six elements, differences between mean shifts were 0.32 V off, where 0.25 was allowed and predicting no change gives 0.44. That supports a large change's direction, and not its size. The other quantities are unchecked. Measured with Al alone, in other stacks: +40 mV for each 10¹⁴/cm² (Suarez-Segovia et al., IEEE Electron Device Letters), and +0.12 V for 0.56 nm of its oxide (Zheng et al., IEEE Transactions on Electron Devices, 2022). No measured shift was compared for Na.", "limits": "There is no silicon channel, gate metal or fixed charge, and the layer was put at the interface by hand. The potentials have no explicit long-range electrostatics. PET-MAD's energies favour large dipoles more than r²SCAN's do, so it probably exaggerates differences between layers. The slab's free faces can set its gap. The melt's height is fixed by an assumed volume for each oxide, which the added thickness mostly repeats.", "note": "This is one small glass. Its step scatters from glass to glass by 0.6 to 1.2 V, depending on the layer, so only the mean of many is a prediction. A state's shares are as the DFT code divides it among the atoms, and another division would give other shares.", "zero_of_the_shifts": "The blank only adds HfO₂ to HfO₂, which should shift nothing, yet its vacuum step lies 0.26 ± 0.05 V from that of the stack with no layer, for an unknown cause. So the zero of these shifts is unsure by about that much, and those from the blank were mostly more negative than the measured ones.", "threshold_shift_of_all_cells_V": {"mean": -0.811, "standard_error": 0.077, "cells": 125, "mean_from_the_stack_with_no_layer": -0.545}, "r2SCAN": {"vacuum_step_hafnia_less_silica_eV": -0.337, "slab_gap_eV": 3.877, "highest_filled_state_shares": {"O": 0.95, "Si": 0.0, "Hf": 0.02, "Al": 0.02, "Na": 0.01}, "lowest_empty_state_shares": {"O": 0.45, "Si": 0.0, "Hf": 0.55, "Al": 0.0, "Na": 0.0}, "threshold_shift_V": -0.717, "largest_force_left_eV_per_angstrom": 0.082, "dopants": {"Al": {"effective_coordination_number": 3.86, "oxygen_bond_angstrom": 1.771, "share_of_its_oxygens_on_Si": 0.08, "share_of_its_oxygens_on_Hf": 0.85}, "Na": {"effective_coordination_number": 4.05, "oxygen_bond_angstrom": 2.417, "share_of_its_oxygens_on_Si": 0.47, "share_of_its_oxygens_on_Hf": 0.53}}, "Si_O_Si_bridges": 46, "oxygens_on_one_Si": 4, "O_O_bonds": 0}, "structure_from_the_learned_potentials": {"cell_angstrom": [10.5, 10.5, 28.0], "elements": "O Si O O O Si Si Si Si O O Si O O Si O O Si O O O Si O O O O O Si Si Si O O O O O Si O Si O Si O O O Si Si O O O Si Si O O Si O Si O O O O O O Si O O Si O O O O O O Si Hf O O Hf O Hf O Hf O O Hf O Hf O O O O O Hf Hf Hf O O Hf O O O Hf O Hf O Hf O O O O Hf Hf Hf Hf O Hf O O O Hf O O O O O Hf O Hf O O O O Hf O O O O Hf O O O O O Hf O O Al O Na O Na Al O O Al O Na O O Na Al O", "tags": "0001011010000111101011011110001101000101110000011001111010000110010101112222112111222211111122212211222211112211122221122121221111122111212222111111111111111111", "positions_angstrom": [[9.705, 2.914, 5.084], [5.353, 4.503, 6.495], [2.316, 9.972, 5.609], [6.34, 3.628, 10.295], [0.91, 6.389, 7.425], [9.35, 6.083, 11.661], [5.38, 0.06, 11.549], [0.956, 6.766, 5.825], [1.577, 7.037, 11.442], [6.154, 0.969, 7.69], [7.594, 1.298, 5.522], [10.492, 2.656, 8.234], [0.578, 3.699, 7.139], [7.674, 8.725, 9.906], [5.046, 2.728, 10.627], [1.514, 7.227, 9.83], [2.272, 10.069, 9.991], [9.18, 1.547, 5.861], [5.399, 10.186, 9.936], [6.654, 5.392, 6.116], [1.487, 3.142, 11.173], [2.436, 9.839, 11.614], [1.204, 1.643, 8.612], [1.164, 0.082, 12.287], [8.177, 6.139, 12.713], [5.6, 1.659, 11.686], [9.957, 4.579, 11.818], [7.882, 5.614, 7.121], [3.874, 9.891, 6.145], [2.011, 6.292, 8.61], [0.104, 7.066, 12.109], [6.385, 6.296, 9.791], [5.508, 2.968, 5.978], [2.305, 5.635, 11.775], [10.183, 0.298, 5.511], [0.75, 9.684, 6.074], [4.953, 0.424, 5.443], [7.741, 7.267, 9.428], [9.308, 1.839, 7.459], [2.511, 4.34, 10.825], [10.231, 0.02, 10.073], [3.962, 3.776, 11.165], [0.666, 5.363, 5.002], [6.073, 1.426, 6.125], [3.725, 6.947, 6.308], [9.153, 5.271, 6.276], [5.13, 4.514, 8.116], [2.268, 4.826, 9.281], [10.366, 3.223, 11.115], [10.303, 4.247, 5.818], [4.221, 5.457, 5.85], [9.875, 3.264, 9.572], [1.042, 0.073, 9.062], [9.09, 9.991, 12.49], [6.338, 4.789, 9.195], [3.804, 10.355, 7.71], [9.792, 1.917, 11.852], [2.442, 7.147, 5.372], [4.506, 8.368, 6.07], [0.769, 9.697, 7.708], [0.193, 8.203, 5.608], [7.749, 9.918, 13.45], [6.505, 9.774, 12.354], [7.91, 7.113, 7.772], [4.909, 0.551, 8.659], [2.409, 8.272, 12.034], [7.689, 4.542, 8.342], [4.403, 1.951, 9.336], [3.37, 6.848, 7.904], [3.876, 10.322, 12.092], [8.965, 6.393, 10.135], [10.166, 0.344, 11.707], [0.83, 6.569, 22.559], [0.821, 2.567, 20.991], [0.829, 5.092, 21.175], [4.327, 1.315, 22.572], [7.61, 1.244, 17.318], [1.794, 0.402, 16.253], [2.579, 5.419, 22.991], [0.732, 2.921, 18.751], [1.93, 1.253, 18.281], [4.546, 7.607, 16.64], [6.077, 3.978, 21.465], [6.079, 0.167, 22.998], [0.826, 1.312, 22.571], [7.825, 10.346, 21.177], [7.943, 9.007, 17.097], [2.521, 3.866, 19.38], [4.871, 6.225, 18.811], [9.474, 5.897, 15.391], [6.621, 7.708, 15.663], [3.735, 0.877, 18.934], [7.828, 6.568, 22.562], [4.324, 7.816, 20.984], [0.827, 10.347, 21.17], [9.253, 5.287, 17.236], [2.576, 2.609, 22.946], [7.823, 2.568, 20.986], [2.626, 9.19, 19.432], [9.317, 10.489, 17.437], [6.08, 7.858, 22.939], [7.827, 1.317, 22.57], [4.328, 10.343, 21.183], [2.577, 3.977, 21.47], [9.468, 3.955, 19.345], [9.696, 1.489, 18.777], [6.2, 3.712, 19.387], [7.887, 8.583, 14.32], [6.077, 9.23, 21.467], [9.576, 9.233, 21.456], [7.34, 2.348, 15.474], [4.397, 4.365, 18.76], [4.182, 10.078, 17.668], [4.328, 6.563, 22.566], [2.571, 7.861, 22.937], [9.57, 2.613, 22.948], [7.823, 7.818, 20.977], [0.875, 8.061, 18.766], [2.553, 9.601, 15.049], [9.578, 5.423, 22.989], [4.327, 5.092, 21.176], [6.678, 5.98, 14.869], [9.578, 7.864, 22.927], [4.289, 8.112, 18.665], [4.324, 2.564, 20.986], [2.576, 9.229, 21.462], [5.226, 8.34, 14.348], [0.645, 9.35, 17.284], [0.408, 4.029, 17.18], [6.1, 8.84, 19.328], [7.906, 7.892, 18.77], [9.579, 0.169, 22.987], [6.078, 5.417, 22.99], [9.846, 6.764, 18.52], [2.38, 6.97, 17.997], [7.916, 2.656, 18.77], [2.573, 0.166, 22.99], [7.46, 6.491, 17.483], [7.827, 5.096, 21.174], [0.83, 7.818, 20.973], [6.074, 2.609, 22.941], [9.576, 3.98, 21.47], [7.948, 3.741, 17.098], [9.508, 9.204, 19.297], [3.238, 6.271, 16.578], [10.378, 0.918, 15.976], [0.448, 7.527, 14.612], [5.494, 2.782, 15.285], [8.112, 0.082, 8.983], [8.177, 5.319, 14.292], [3.785, 4.613, 16.79], [2.592, 2.119, 15.65], [4.036, 2.918, 16.169], [7.582, 0.73, 14.339], [6.199, 7.313, 12.538], [2.624, 6.83, 15.072], [8.39, 3.59, 14.372], [0.332, 3.153, 15.034], [3.656, 8.271, 15.036], [4.451, 2.382, 17.875]]}, "structure_after_r2SCAN": {"cell_angstrom": [10.5, 10.5, 28.0], "elements": "O Si O O O Si Si Si Si O O Si O O Si O O Si O O O Si O O O O O Si Si Si O O O O O Si O Si O Si O O O Si Si O O O Si Si O O Si O Si O O O O O O Si O O Si O O O O O O Si Hf O O Hf O Hf O Hf O O Hf O Hf O O O O O Hf Hf Hf O O Hf O O O Hf O Hf O Hf O O O O Hf Hf Hf Hf O Hf O O O Hf O O O O O Hf O Hf O O O O Hf O O O O Hf O O O O O Hf O O Al O Na O Na Al O O Al O Na O O Na Al O", "tags": "0001011010000111101011011110001101000101110000011001111010000110010101112222112111222211111122212211222211112211122221122121221111122111212222111111111111111111", "positions_angstrom": [[9.705, 2.914, 5.084], [5.353, 4.503, 6.495], [2.316, 9.972, 5.609], [6.314, 3.652, 10.307], [0.91, 6.389, 7.425], [9.275, 6.104, 11.639], [5.258, 0.082, 11.532], [0.956, 6.766, 5.825], [1.526, 7.045, 11.454], [6.154, 0.969, 7.69], [7.594, 1.298, 5.522], [10.492, 2.656, 8.234], [0.578, 3.699, 7.139], [7.633, 8.739, 9.891], [5.022, 2.744, 10.619], [1.492, 7.219, 9.832], [2.185, 10.053, 9.99], [9.18, 1.547, 5.861], [5.323, 10.169, 9.934], [6.654, 5.392, 6.116], [1.418, 3.182, 11.186], [2.325, 9.863, 11.614], [1.204, 1.643, 8.612], [1.025, 0.071, 12.257], [8.035, 6.228, 12.603], [5.571, 1.664, 11.669], [9.833, 4.585, 11.825], [7.882, 5.614, 7.121], [3.874, 9.891, 6.145], [2.011, 6.292, 8.61], [0.038, 7.069, 12.089], [6.371, 6.308, 9.766], [5.508, 2.968, 5.978], [2.28, 5.654, 11.766], [10.183, 0.298, 5.511], [0.75, 9.684, 6.074], [4.953, 0.424, 5.443], [7.725, 7.28, 9.418], [9.308, 1.839, 7.459], [2.471, 4.35, 10.831], [10.132, 0.061, 10.05], [3.916, 3.763, 11.159], [0.666, 5.363, 5.002], [6.073, 1.426, 6.125], [3.725, 6.947, 6.308], [9.153, 5.271, 6.276], [5.13, 4.514, 8.116], [2.26, 4.822, 9.275], [10.301, 3.247, 11.118], [10.303, 4.247, 5.818], [4.221, 5.457, 5.85], [9.858, 3.274, 9.558], [0.975, 0.08, 9.067], [8.928, 10.058, 12.517], [6.335, 4.796, 9.194], [3.804, 10.355, 7.71], [9.71, 1.945, 11.851], [2.442, 7.147, 5.372], [4.506, 8.368, 6.07], [0.769, 9.697, 7.708], [0.193, 8.203, 5.608], [7.537, 9.96, 13.425], [6.351, 9.729, 12.295], [7.91, 7.113, 7.772], [4.909, 0.551, 8.659], [2.358, 8.296, 12.029], [7.689, 4.542, 8.342], [4.411, 1.962, 9.315], [3.37, 6.848, 7.904], [3.74, 10.439, 12.059], [8.955, 6.404, 10.095], [10.032, 0.359, 11.7], [0.044, 6.599, 22.387], [0.036, 2.596, 20.819], [0.044, 5.122, 21.004], [3.542, 1.345, 22.4], [6.923, 1.305, 17.125], [1.25, 0.302, 16.147], [1.794, 5.448, 22.82], [-0.022, 2.923, 18.604], [1.186, 1.281, 18.198], [3.919, 7.65, 16.461], [5.292, 4.008, 21.293], [5.294, 0.196, 22.826], [0.04, 1.342, 22.399], [7.04, 10.375, 21.005], [7.21, 9.091, 16.967], [1.746, 3.906, 19.208], [4.03, 6.237, 18.601], [8.92, 5.992, 15.353], [6.097, 7.778, 15.5], [2.978, 0.882, 18.782], [7.042, 6.598, 22.39], [3.539, 7.845, 20.812], [0.042, 10.377, 20.998], [8.56, 5.304, 17.135], [1.791, 2.638, 22.774], [7.037, 2.598, 20.814], [1.863, 9.173, 19.258], [8.652, 10.546, 17.278], [5.295, 7.888, 22.767], [7.041, 1.346, 22.398], [3.543, 10.373, 21.011], [1.792, 4.006, 21.298], [8.695, 3.993, 19.171], [8.936, 1.521, 18.642], [5.436, 3.754, 19.212], [7.579, 8.635, 14.316], [5.292, 9.26, 21.295], [8.791, 9.262, 21.284], [6.739, 2.424, 15.307], [3.622, 4.361, 18.583], [3.166, 10.143, 17.36], [3.543, 6.592, 22.395], [1.786, 7.891, 22.765], [8.784, 2.642, 22.776], [7.038, 7.848, 20.805], [0.141, 8.048, 18.584], [1.907, 9.529, 14.84], [8.793, 5.453, 22.818], [3.541, 5.122, 21.004], [6.213, 6.124, 14.535], [8.792, 7.893, 22.755], [3.526, 8.125, 18.456], [3.539, 2.594, 20.814], [1.791, 9.259, 21.29], [4.735, 8.475, 14.216], [-0.082, 9.298, 17.085], [-0.317, 4.032, 17.038], [5.291, 8.917, 19.125], [7.166, 7.954, 18.603], [8.793, 0.198, 22.815], [5.292, 5.446, 22.818], [9.071, 6.786, 18.429], [1.618, 6.998, 17.695], [7.156, 2.698, 18.598], [1.788, 0.196, 22.818], [6.732, 6.566, 17.294], [7.042, 5.125, 21.002], [0.044, 7.847, 20.801], [5.289, 2.639, 22.769], [8.79, 4.01, 21.299], [7.203, 3.806, 16.934], [8.776, 9.243, 19.124], [2.618, 6.277, 16.362], [9.811, 0.946, 15.909], [-0.056, 7.674, 14.646], [4.865, 2.743, 15.109], [8.059, 0.077, 8.944], [7.747, 5.41, 14.149], [3.111, 4.589, 16.589], [1.971, 2.035, 15.506], [3.396, 2.884, 15.99], [7.245, 0.79, 14.251], [5.969, 7.346, 12.441], [2.142, 6.806, 14.797], [7.838, 3.676, 14.249], [-0.277, 3.058, 14.932], [3.124, 8.283, 14.821], [3.733, 2.36, 17.724]]}, "run_times": ["melt and quench of 2 cells with the learned potential PET-MAD, 64 runs (160 atoms): 2,497 to 6,176 s each on 4 vCPUs (AMD EPYC, Intel Xeon).", "r²SCAN relaxation, 125 runs (160 atoms): 102 to 936 s each on 16 vCPUs (AMD EPYC, Intel Xeon).", "HSE06 single point, 4 runs (160 atoms): 386 to 855 s each on 16 vCPUs (AMD EPYC, Intel Xeon)."]}